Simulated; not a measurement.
{"formula": "K3FeO2", "space_group": "P4_12_12", "property": "relaxed structure and formation energy", "method": {"name": "r²SCAN", "program": "dft", "known_error": "On oxides and halides in our tests, it missed measured formation enthalpies by 0.07 eV per atom and volumes by 1% on average. Its competing phases and elements may have used any of our builds. Put on one zero, their energies agreed within 0.13 meV per atom in nine of ten, but about one magnetic run in fifty ended in another state."}, "notes": ["A learned potential took the relaxation's first steps, and DFT finished it. No distortion of lower symmetry was looked for, except any that an order of spins or orbitals brings, so the crystal may be unstable against one.", "The hull is built from a list of measured and predicted phases of these elements, in the same method. Most of those were relaxed by a learned potential and then loosely by DFT, which in a few left the potential's cell as it was.", "In our tests the cohesive energies of 22 transition metals missed by 0.4 eV per atom on average, and a compound carries its elements' errors in proportion.", "A label such as K1 counts that element's sites, in the structure's order.", "The formation energy is relative to bcc K, ferromagnetic bcc Fe and O₂ molecules.", "A real form can lie above another if it is made at high pressure or temperature. DFT can also misrank two forms, as r²SCAN puts rutile above anatase, and hcp Co above bcc.", "r²SCAN can choose the wrong magnetic order, or give one to a crystal that really has none.", "r²SCAN puts the magnetic metals Cr, Fe and Co too low in energy beside many of their compounds, so this crystal's energy above the hull may be too high."], "caution": "Some of these results are doubtful; see the notes after them.", "values": {"formation_energy_eV_per_atom": -1.236, "energy_above_hull_meV_per_atom": 36, "cohesive_energy_eV_per_atom": 3.39, "band_gap_eV": 1.89, "gap_is_direct": true, "least_direct_gap_eV": 1.89, "density_g_per_cm3": 2.56, "volume_Å3_per_atom": 22.18, "magnetic_order": "antiferromagnetic", "kind_of_order_is_decided_in_this_method": true, "net_moment_μB_per_formula_unit": 0.0, "dimensions_of_bonding": 3, "is_polar": false, "nearest_neighbours_Å": {"Fe–O": 1.77, "K–O": 2.53}, "neighbours": {"K1": "2 O at 2.53 Å (176° apart)", "K2": "4 O (1 at 2.82, 2 at 2.83 and 1 at 2.84 Å) [KO₄ tetrahedron, angles 101 to 115°]", "Fe": "2 O at 1.77 Å (180° apart)", "O": "1 Fe at 1.77 Å and 5 K at 2.53 to 2.84 Å [OFeK₅ octahedron, uneven bonds, angles 79 to 100°]"}, "shortest_distances_of_other_pairs_Å": {"K–K": 3.5, "K–Fe": 3.51}, "lowest_mixture_of_other_formulas": [{"formula": "K17Fe5O16", "space_group": "Cm", "share_of_atoms": 0.792, "formation_energy_eV_per_atom": -1.608, "structure_is_from": "the Materials Project"}, {"formula": "K", "share_of_atoms": 0.146}, {"formula": "Fe", "share_of_atoms": 0.062}], "energy_above_that_mixture_meV_per_atom": 36}, "measured": ["Measured at an unlisted temperature: a = 6.041 Å and c = 14.068 Å (Bernhardt and Hoppe, Zeitschrift für anorganische und allgemeine Chemie 619, 969, 1993; COD 1517825). The relaxed volume is 3.7% larger. In the measured cell, the relaxed fractional coordinates put the farthest atom 0.36 Å from its measured place. One K atom's 2 nearest K in the measured crystal lie at a mean of 3.35 Å, and in the relaxed one the same atoms lie at a mean of 3.50 Å. Either the calculation or the measurement may be at fault, since published coordinates are often much less sure than the cell.", "Measured: volume 21.39 Å³/atom (diffraction)."], "structure": {"cell": {"a": 6.087, "c": 14.367}, "sites": [["K", "4a", 0.0112, 0.0112, 0], ["K", "8b", 0.0041, 0.4962, 0.625], ["Fe", "4a", 0.5002, 0.5002, 0], ["O", "8b", 0.2053, 0.2064, 0.2477]], "relaxed_in": "r²SCAN", "before_relaxation": {"source": "a measured one from the Crystallography Open Database", "space_group": "P4_12_12", "cell": {"a": 6.041, "c": 14.068}, "sites": [["K", "4a", 0.0531, 0.0531, 0], ["K", "8b", 0.02, 0.4774, 0.6262], ["Fe", "4a", 0.5054, 0.5054, 0], ["O", "8b", 0.1996, 0.2124, 0.2385]]}}, "notes_on_the_results": {"notes": ["Another structure of this formula, one built by analogy with a form of K₃CoO₂, in space group Pnma, lies 11 meV per atom below the crystal. That structure has a formation energy of −1.247 eV per atom and 22.3 Å³ per atom, and is listed with 24 atoms in its primitive cell. On its own mesh of k-points, that structure's gap is 1.6 eV in r²SCAN (a full calculation may find another magnetic order, and a gap that differs by about 1 eV).", "The band gap is direct, at a point near k = (0.25, 0.25, 0). The valence bands are as high at M, to within 0.01 eV. Here k is in the reciprocal axes of the conventional cell.", "Without a U, the gap in r²SCAN of a compound with moments on an open d shell can be several times too narrow."]}, "run_times": {"relaxation_and_ground_state": ["The learned potential PET-OMat, first guess at the structure, which DFT may not use (24 atoms): 11 s on 4 vCPUs (Intel Xeon).", "r²SCAN single point, 8 runs (24 atoms): from 20 s (16 k-points, light settings) to 32 s (16 k-points, spin-polarised) on 4 vCPUs (AMD EPYC), summing to 3.5 min.", "r²SCAN single point, 5 runs (48 atoms, spin-polarised, light settings): from 13 s (8 k-points) to 20 s (16 k-points) on 16 vCPUs (AMD EPYC), summing to 84 s.", "r²SCAN relaxation, 5 runs (24 atoms, spin-polarised): from 16 s (16 k-points, 2 steps) to 59 s (72 k-points, 2 steps) on 16 vCPUs (AMD EPYC), summing to 2.5 min.", "r²SCAN single point with band energies, 3 runs (24 atoms, 72 k-points, spin-polarised): from 46 s (bands at 45 k-points) to 63 s (bands at 50 k-points) on 16 vCPUs (AMD EPYC), summing to 2.8 min.", "Together these used 2.0 vCPU-hours."]}}